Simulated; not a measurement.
{"formula": "Gd2Fe2I", "space_group": "P6_3/mmc", "property": "optical response and colour of a metal", "method": {"name": "r²SCAN", "program": "dft", "known_error": "In our tests on 21 metals, its reflectance near 633 nm missed the measured one by 4 percentage points in the median, but by 19 to 28 in copper, TiN and AuAl₂, and in an earlier test by 38 in VN."}, "notes": ["The spectrum is that of independent particles, without local fields or spin–orbit coupling. The free electrons' damping isn't calculated, but taken as 0.1 eV. The transitions between bands are smeared by 0.1 eV, and their lifetimes, which would smooth peaks and dips, are left out.", "A reflectance is a flat surface's at normal incidence, and the colour is that of its mirror reflection in daylight. They and ε are means over polarisations. The film is free-standing and has that mean ε, and the sunlight is AM1.5G. The sphere is far smaller than the wavelength, and a value for a range is a mean over photon energy.", "These are the figures of the magnetic order that is given, and can change much with that order. The plasma energy and colour can be far off if the moments are false. r²SCAN misplaces the f levels of Gd, so the transitions from or to them are unreliable.", "The lowest plasmon is taken as the first energy at which ε₁ rises through zero with an ε₂ under 2, or under 5 if that zero is sharp. The strongest peak of energy loss can lie far higher. Over 8 eV ε₁ often grazes zero, so the plasmon can be many eV wide, and another zero could have counted. Its energy hasn't been tested against measurement.", "The remaining notes are on the crystal's structure and ground state.", "r²SCAN can give a metal moments that are too large, or that the real one lacks, and can choose the wrong order.", "r²SCAN puts the magnetic metals Cr, Fe and Co too low in energy beside many of their compounds, so this crystal's energy above the hull may be too high."], "caution": "The crystal's structure or ground state is in some doubt; see the notes after the results.", "values": {"unscreened_plasma_energy_of_free_electrons_eV": 2.52, "least_unscreened_plasma_energy_over_polarisations_eV": 1.01, "polarisation_of_plasmon_and_onset": "across c", "lowest_plasmon_eV": 14.37, "interband_onset_eV": null, "reflectance_percent": {"450 nm": 40, "550 nm": 41, "633 nm": 39, "650 nm": 39}, "permittivity_at_633_nm": {"ε1": 8.1, "ε2": 11}, "interband_ε2": {"0.5 eV": 10, "0.75 eV": 10, "1 eV": 10, "1.25 eV": 6.7, "1.5 eV": 9.3, "2 eV": 11, "3 eV": 12, "5 eV": 6.7}, "colour_CIELAB": {"L*": 69, "a*": -1, "b*": 0, "C*": 1}, "sunlight_absorbed_by_an_opaque_piece_percent": 60, "daylight_through_a_10_nm_film_percent": 34, "width_of_hyperbolic_range_eV": 0.18, "absorption_of_a_small_sphere_in_water_um2_per_um3": {"400 to 700 nm": 13, "700 to 1350 nm": 5.7}, "mean_interband_ε2_from_800_to_2500_nm": 9.1}, "structure": {"cell": {"a": 4.081, "c": 17.17}, "sites": [["Gd", "4e", 0, 0, 0.1057], ["Fe", "4f", "1/3", "2/3", 0.5049], ["I", "2c", "1/3", "2/3", 0.25]], "relaxed_in": "r²SCAN", "starting_structure": "a calculated one from the Materials Project"}, "ground_state": {"method": "r²SCAN", "program": "dft", "energy_above_hull_meV_per_atom": 13, "magnetic_order": "ferrimagnetic", "kind_of_order_is_decided_in_this_method": false}, "notes_on_the_results": {"notes": ["The free electrons' plasma energy is 2.52 eV (3.0 across c and 1.0 along c). The plasmon is given for light polarised across c, where the crystal conducts best. That polarisation's ε₁ first rises through zero at 0.78 eV, but with an ε₂ of 11 that is too damped to count as a plasmon. The lowest zero that is sharp, or has little loss, is the plasmon at 14.37 eV.", "Up to 8 eV, the mean ε₂ of the transitions between bands has a local peak of 13 at 2.3 eV. For light polarised across c, the ε₂ of the transitions between bands is already over 1 at 0.3 eV, the lowest energy that is looked at, so no onset is given. A clear window, in which it stays under 1 just above the plasmon, is looked for only where the plasmon lies under 5 eV.", "At 633 nm, depending on the polarisation, it reflects 41% across c and 34% along c, a contrast of 7 points.", "Between 0.5 and 5 eV, a small sphere of it in water absorbs with its most prominent peak at 1.08 eV, where its cross-section for each volume is 7.0 μm² per μm³ and ε is 3.0 + 9.5i for the polarisation that absorbs most. By 5 eV that cross-section has risen further, to 58. The sphere's plasmon needs ε₁ near −3.5 and a small ε₂.", "From 0.43 eV to 0.61 eV the crystal is hyperbolic: ε₁ is negative for one polarisation and positive for another, and in both larger in size than ε₂. The loss matters least at 0.48 eV, where ε is −31 + 20i across c and 12 + 7.5i along c. Its lower end is set by the positive ε₁, and just beyond it ε is 9.9 + 9.9i along c. Its upper end is set by the negative ε₁, and just beyond it ε is −12 + 12i across c.", "The remaining notes are on the crystal's structure and ground state.", "The magnetic order is undecided, since the lowest states are too close to rank with confidence."]}, "run_times": {"this_property": ["r²SCAN single point with independent-particle optics (10 atoms, 432 k-points, 137 empty bands, spin-polarised): 78 min on 4 vCPUs (AMD EPYC)."]}}